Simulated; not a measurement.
{"formula": "C11H10BrF3N2O3S", "space_group": "P-1", "property": "effective masses", "method": {"name": "r²SCAN+rVV10 without spin–orbit coupling or phonons, as the bare bands' conductivity masses, averaged over each edge's carriers at 300 K", "program": "The DFT code and BoltzTraP2 26.3.1"}, "notes": ["A carrier's mass is the harmonic mean over directions.", "The distance to the next band is the least at one k-point, among the states within 0.1 eV of the edge.", "A density-of-states mass gives the effective density of states at 300 K, and can lie under the conductivity mass where a band isn't parabolic.", "Values are capped at 50 mₑ. A heavier mass is only rough, and the interpolation's noise can make it far too light.", "Coordinates of k are in the reciprocal axes of the conventional cell.", "The remaining notes are on the crystal's structure and ground state.", "In a crystal of molecules, the gap in r²SCAN+rVV10 was typically 35 to 45% narrower than by G₀W₀ in our tests."], "caution": "Some of these results are doubtful; see the notes after them.", "values": {"electron_mass_mₑ": 6.6, "electron_masses_by_direction_mₑ": {"at 14° from [011]": 3.2, "at 12° from [1−11]": 13, "at 12° from the normal to the bc plane": 16}, "electron_density_of_states_mass_mₑ": 6.3, "effective_density_of_conduction_states_at_300_K_per_cm3": 4e+20, "conduction_bottom_at": "zone-boundary point k = (0.5, −0.5, 0)", "distance_to_the_next_conduction_band_eV": 0.04, "hole_mass_mₑ": "over 50", "hole_masses_by_direction_mₑ": {"at 18° from c": "over 50", "at 7° from the normal to the bc plane": "over 50", "at 11° from b": "over 50"}, "hole_density_of_states_mass_mₑ": 25, "effective_density_of_valence_states_at_300_K_per_cm3": 3.1e+21, "valence_top_at": "zone-boundary point k = (0, 0.5, 0)", "distance_to_the_next_valence_band_eV": 0.01}, "structure": {"cell": {"a": 6.691, "b": 10.369, "c": 10.586, "alpha": 98.01, "beta": 102.77, "gamma": 103.43}, "sites": [["C", "2i", -0.007, 0.1315, 0.3034], ["C", "2i", 0.0207, 0.8269, 0.8167], ["C", "2i", 0.054, 0.3096, 0.182], ["C", "2i", 0.0851, 0.2271, 0.4195], ["C", "2i", 0.1422, 0.4008, 0.3013], ["C", "2i", 0.2982, 0.8484, 0.3485], ["C", "2i", 0.3767, 0.5978, 0.8857], ["C", "2i", 0.429, 0.1364, 0.1066], ["C", "2i", 0.4561, 0.6867, 0.0067], ["C", "2i", 0.4443, 0.1789, 0.9895], ["C", "2i", 0.4892, 0.7695, 0.7757], ["H", "2i", 0.0637, 0.9742, 0.6923], ["H", "2i", 0.0437, 0.3454, 0.0899], ["H", "2i", 0.0854, 0.8995, 0.9093], ["H", "2i", 0.1034, 0.2032, 0.5173], ["H", "2i", 0.1993, 0.5087, 0.3073], ["H", "2i", 0.292, 0.4925, 0.8743], ["H", "2i", 0.3496, 0.0332, 0.1082], ["H", "2i", 0.378, 0.1089, 0.8953], ["H", "2i", 0.4374, 0.6514, 0.096], ["H", "2i", 0.4981, 0.7953, 0.6809], ["O", "2i", 0.0672, 0.644, 0.1599], ["O", "2i", 0.0872, 0.8735, 0.1209], ["O", "2i", 0.1149, 0.2141, 0.7289], ["N", "2i", 0.1571, 0.3577, 0.4154], ["N", "2i", 0.3967, 0.6405, 0.7743], ["S", "2i", 0.0564, 0.7794, 0.209], ["Br", "2i", 0.2789, 0.498, 0.593], ["F", "2i", 0.304, 0.7686, 0.4382], ["F", "2i", 0.3019, 0.9717, 0.4099], ["F", "2i", 0.4758, 0.86, 0.3074]], "relaxed_in": "r²SCAN+rVV10", "starting_structure": "a measured one from the Crystallography Open Database"}, "ground_state": {"method": "r²SCAN+rVV10", "program": "dft", "energy_above_hull_meV_per_atom": 330, "magnetic_order": "none"}, "notes_on_the_results": {"notes": ["The valence band comes within 0.02 eV of its top at the zone-boundary point k = (0.5, −0.5, 0) too.", "Holes, whose edge lies at the zone-boundary point k = (0, 0.5, 0): 260 mₑ at 18° from c, 440 at 7° from the normal to the bc plane and 570 at 11° from b, with a harmonic mean of 380. Their band comes within 0.02 eV of that edge at the zone-boundary point k = (0.5, −0.5, 0), where the gap counts as direct. Their density-of-states mass, with all bands and valleys, is 25.0 mₑ. At the edge's own wavevector, the next band lies 0.02 eV lower. Among the states within 0.1 eV of the edge, that vertical distance falls to about 0.01 eV.", "HSE06 puts the valence top at zone-boundary point k = (0, 0, 0.5), so the holes' masses may differ from these."], "on_the_method": {"known_error": "We have no test on crystals of molecules or on bands as narrow as its electrons' and holes', whose masses depend strongly on the functional, and whose real carriers often hop as small polarons."}}, "run_times": {"this_property": ["r²SCAN+rVV10 single point with band energies, 6 runs (62 atoms, 18 k-points): from 5 s (bands at 1 k-point) to 90 s (bands at 293 k-points) on 16 vCPUs, summing to 3.8 min.", "BoltzTraP2, band interpolation and Boltzmann transport (62 atoms, 8 bands, 367 irreducible k-points): 4 s on 4 vCPUs (Intel Xeon).", "Together these used 60 vCPU-minutes."]}}